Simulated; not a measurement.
{"formula": "Fr2TlGaF6", "space_group": "Fm-3m", "property": "refractive index and optical absorption", "method": {"name": "r²SCAN by independent particles, moved to HSE06's gap, without excitons, local fields, phonons or spin–orbit coupling", "program": "dft", "known_error": "In our tests on 54 crystals with direct gaps over 1.2 eV, it missed the refractive index measured below the gap by 3% on average, while Abbe numbers were about a quarter too high, and absorption near the edge was often only half the measured."}, "notes": ["The onsets share the error of HSE06's gap. In our tests on ten halides of Tl or Pb, HSE06 without spin–orbit coupling missed the measured gap by 0.3 eV on average, either way.", "In our tests on five halides of Tl or Pb, HSE06's gap with the coupling was 0.4 to 1.0 eV narrower than the measured one.", "Coordinates of k are in the reciprocal axes of the conventional cell.", "The remaining notes are on the crystal's structure and ground state.", "Nearly all the compounds of Fr from which the hull is built are copies of like elements' compounds, so a missing competing phase is likelier than usual.", "Without spin–orbit coupling, the gap in r²SCAN of a halide of Tl or Pb is typically about 10% too narrow.", "With spin–orbit coupling a gap in r²SCAN is usually too narrow, so it needn't be nearer the real one than the gap without."], "caution": "Some of these results are doubtful; see the notes after them.", "values": {"refractive_index_at_long_wavelengths": 1.66, "electronic_permittivity": 2.75, "refractive_index_at_589_nm": 1.68, "abbe_number": 48, "onset_of_direct_absorption_at_1_per_μm_eV": 6.53, "onset_above_band_gap_eV": 0.35, "onset_of_direct_absorption_at_10_per_μm_eV": 6.56, "direct_absorption_at_589_nm_per_μm": 0, "efficiency_of_an_ideal_solar_cell_0.5_μm_thick_by_direct_absorption_percent": 0.0}, "structure": {"cell": {"a": 9.243}, "sites": [["Fr", "8c", 0.25, 0.25, 0.25], ["Tl", "4a", 0, 0, 0], ["Ga", "4b", 0.5, 0.5, 0.5], ["F", "24e", 0.2937, 0, 0]], "relaxed_in": "r²SCAN", "starting_structure": "a guess, made by putting other elements into another crystal's structure, with its cell estimated from like compounds, by learned potentials and a fit to DFT's volumes"}, "ground_state": {"method": "r²SCAN", "program": "dft", "energy_above_hull_meV_per_atom": 0, "magnetic_order": "none"}, "notes_on_the_results": {"notes": ["Every transition is moved up by 0.70 eV, which makes the least direct gap 6.53 eV, as in HSE06. The band gap in HSE06 is 6.19 eV, and without phonons nothing is absorbed between the two.", "The transition across r²SCAN's least direct gap, at a point near k = (0.86, 0, 0), is allowed: its Kane energy 2|p|²/m is 2.64 eV, as a mean over polarisations.", "Up to 14 eV, the mean ε₂, smoothed by 0.1 eV, has 6 peaks, of which the lowest in energy and the most prominent are 4.4 at 6.8 eV, 3.5 at 7.5 eV, 1.8 at 9.1 eV and 2.2 at 11.2 eV.", "Spin–orbit coupling, which is left out, narrows the least direct gap by 0.38 eV, and may move the onsets by as much."]}, "run_times": {"this_property": ["HSE06 single point with band energies, 2 runs (10 atoms, 3×3×3 k-mesh): 9 s (bands at 1 k-point) and 18 s (bands at 6 k-points) on 16 vCPUs (Intel Xeon).", "r²SCAN single point with independent-particle optics, 2 runs (10 atoms, 5×5×5 k-mesh): 9 s (1 k-point for the optics, 26 empty bands) and 57 s (42 empty bands, k·p interpolation between the k-points) on 4 vCPUs (Intel Xeon).", "Together these used 12 vCPU-minutes."]}}